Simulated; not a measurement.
{"formula": "NaW6CCl18", "space_group": "P1", "property": "Bader charges", "method": {"name": "r²SCAN+U+rVV10 (U = 3 eV on W), with Bader's analysis of the density", "program": "our DFT code", "known_error": "In our tests on over 100 crystals, our DFT code's and VASP's mean charges of an element differed by 0.01 e in the median, and by about 0.3 e at most, in perchlorates, where our DFT code's match a calculation with all the electrons."}, "notes": ["Sites are numbered by element in the order of the structure's list, and are given only where an element's atoms differ by 0.05 e or more.", "A Bader charge is not an oxidation state: in a salt it's usually smaller, and in an alloy it also counts how the atoms share the space.", "Our own script averages the atoms' charges, and gives any maximum of the density on a bond between two like atoms of a non-metal or metalloid to those atoms.", "The values leave out spin–orbit coupling.", "The remaining notes are on the crystal's structure and ground state.", "The magnetic orders were compared without spin–orbit coupling, which is strong on W, and can change which is lowest.", "r²SCAN+U+rVV10 can choose the wrong magnetic order, or give one to a crystal that really has none.", "With a U, an order of the d orbitals can distort a crystal far more than it really does."], "caution": "The crystal's structure or ground state is in some doubt; see the notes after the results.", "structure": {"cell": {"a": 9.098, "b": 9.11, "c": 17.438, "alpha": 89.58, "beta": 89.14, "gamma": 60.15}, "sites": [["Na", "1a", 0, 0, 0], ["Na", "1a", 0.0039, 0.9919, 0.5001], ["W", "1a", 0.1602, 0.2991, 0.8311], ["W", "1a", 0.1642, 0.2909, 0.6645], ["W", "1a", 0.2971, 0.5319, 0.6662], ["W", "1a", 0.2984, 0.5369, 0.833], ["W", "1a", 0.4591, 0.8336, 0.1638], ["W", "1a", 0.4617, 0.8353, 0.3305], ["W", "1a", 0.5377, 0.152, 0.6658], ["W", "1a", 0.5401, 0.1655, 0.8317], ["W", "1a", 0.6928, 0.4606, 0.1663], ["W", "1a", 0.7074, 0.4559, 0.3323], ["W", "1a", 0.8328, 0.7015, 0.1661], ["W", "1a", 0.8375, 0.6977, 0.3327], ["C", "1a", 0.3417, 0.3224, 0.7487], ["C", "1a", 0.6668, 0.6554, 0.2486], ["Cl", "1a", 0.039, 0.7377, 0.4034], ["Cl", "1a", 0.0385, 0.7387, 0.095], ["Cl", "1a", 0.071, 0.7347, 0.7491], ["Cl", "1a", 0.0729, 0.5124, 0.2473], ["Cl", "1a", 0.0944, 0.5268, 0.9207], ["Cl", "1a", 0.1029, 0.5208, 0.5762], ["Cl", "1a", 0.1885, 0.0667, 0.7503], ["Cl", "1a", 0.2198, 0.0408, 0.4013], ["Cl", "1a", 0.2208, 0.04, 0.0922], ["Cl", "1a", 0.2589, 0.7787, 0.904], ["Cl", "1a", 0.2585, 0.8075, 0.2495], ["Cl", "1a", 0.2627, 0.7723, 0.5948], ["Cl", "1a", 0.3712, 0.1026, 0.9188], ["Cl", "1a", 0.3762, 0.0885, 0.5773], ["Cl", "1a", 0.4103, 0.0709, 0.2467], ["Cl", "1a", 0.469, 0.6226, 0.0772], ["Cl", "1a", 0.4749, 0.6231, 0.4189], ["Cl", "1a", 0.4856, 0.5849, 0.7469], ["Cl", "1a", 0.5145, 0.4065, 0.2534], ["Cl", "1a", 0.5271, 0.3728, 0.9205], ["Cl", "1a", 0.5287, 0.3619, 0.5784], ["Cl", "1a", 0.5898, 0.9223, 0.7527], ["Cl", "1a", 0.6235, 0.8997, 0.4198], ["Cl", "1a", 0.6288, 0.8962, 0.0752], ["Cl", "1a", 0.7272, 0.221, 0.0964], ["Cl", "1a", 0.7404, 0.1844, 0.745], ["Cl", "1a", 0.7454, 0.2151, 0.4034], ["Cl", "1a", 0.7781, 0.9454, 0.5955], ["Cl", "1a", 0.7803, 0.9652, 0.9016], ["Cl", "1a", 0.8088, 0.9267, 0.2485], ["Cl", "1a", 0.8945, 0.4712, 0.0791], ["Cl", "1a", 0.901, 0.4681, 0.421], ["Cl", "1a", 0.9265, 0.2572, 0.2462], ["Cl", "1a", 0.9255, 0.4806, 0.748], ["Cl", "1a", 0.9531, 0.2639, 0.9028], ["Cl", "1a", 0.9596, 0.2557, 0.5934]], "relaxed_in": "r²SCAN+U+rVV10 (U = 3 eV on W)", "starting_structure": "a calculated one from the Materials Project"}, "values": {"mean_charges_e": {"Na": 0.89, "W": 1.8, "C": -1.59, "Cl": -0.56}, "charges_of_unlike_sites_e": {"W1": 1.81, "W2": 1.72, "W3": 1.81, "W4": 1.73, "W5": 1.72, "W6": 1.81, "W7": 1.86, "W8": 1.86, "W9": 1.86, "W10": 1.86, "W11": 1.82, "W12": 1.73, "Cl1": -0.63, "Cl2": -0.61, "Cl3": -0.53, "Cl4": -0.55, "Cl5": -0.55, "Cl6": -0.54, "Cl7": -0.54, "Cl8": -0.61, "Cl9": -0.63, "Cl10": -0.63, "Cl11": -0.54, "Cl12": -0.62, "Cl13": -0.53, "Cl14": -0.53, "Cl15": -0.54, "Cl16": -0.53, "Cl17": -0.53, "Cl18": -0.55, "Cl19": -0.52, "Cl20": -0.53, "Cl21": -0.53, "Cl22": -0.52, "Cl23": -0.55, "Cl24": -0.55, "Cl25": -0.6, "Cl26": -0.51, "Cl27": -0.6, "Cl28": -0.6, "Cl29": -0.6, "Cl30": -0.53, "Cl31": -0.53, "Cl32": -0.53, "Cl33": -0.51, "Cl34": -0.54, "Cl35": -0.62, "Cl36": -0.63}, "mean_basin_volumes_Å3": {"Na": 9.3, "W": 12.9, "C": 11.0, "Cl": 27.6}}, "ground_state": {"method": "r²SCAN+U+rVV10", "program": "our DFT code", "energy_above_hull_meV_per_atom": 172, "magnetic_order": "ferrimagnetic"}, "notes_on_the_results": {"notes": ["The basins leave out 5% of the cell, where the density is under 0.001 electrons per bohr³.", "The remaining notes are on the crystal's structure and ground state.", "The crystal's relaxation began in space group P6_3/m with 52 atoms in the primitive cell, and didn't keep that symmetry.", "The lowest calculated mixture of competing phases rests on the fitted energy of W, with which that metal's compounds are usually off by 0.1 eV for each of its atoms, and seldom by over 0.3. Alloys and other metal-rich compounds of W are left out in r²SCAN+U+rVV10, and one of them might lower the mixture.", "A U works against bonds between atoms of Mo or W, and favours moments in their place. In this crystal, atoms of Mo or W have moments, and their polyhedra share edges or faces. Not all such neighbours really bond. But if these do, their moments, their couplings and the gap may be false, and a form with shorter bonds may be more stable.", "The gap in r²SCAN+U+rVV10 may be too narrow, but a U on Mo or W can also open a gap in a crystal that is really a metal."]}, "run_times": {"this_property": ["Our DFT code, r²SCAN+U+rVV10 single point with Bader charges (52 atoms, 32 k-points, spin-polarised): 9.5 min on 16 vCPUs (AMD EPYC)."]}}